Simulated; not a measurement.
{"conductor": "CuAl2 (θ phase)", "grain_boundary": "asymmetric 31° boundary (-5 -3 4)/(-3 2 1)", "guest": "Cl", "series": ["3.63 guests per nm² at the asymmetric 31° boundary (-5 -3 4)/(-3 2 1) of CuAl2 (θ phase)"], "method_of_the_energies": "Plane-wave PAW DFT in our DFT code, at 0 K, without vibrations or spin–orbit coupling. The periodic cell has 236 atoms, and two boundaries about 16 Å apart, which an inversion makes alike. r²SCAN relaxed its atoms (to 0.015 eV/Å, on a coarser mesh, and without the program's test for saddles) and its third vector. The energies are single points on a mesh of 18 k-points in the whole zone, in a single layer along the normal, with a Gaussian smearing of 0.15 eV extrapolated to none, and with the search for lower electronic states on. Those in PBEsol and RPBE are on r²SCAN's structures, scaled evenly to each method's own bulk volume. The plane waves fade out smoothly around 540 eV in r²SCAN, 510 eV in PBEsol and 510 eV in RPBE. The segregation energy is the mean cost of moving a guest to the boundary from the perfect crystal, so a negative one favours the boundary. In the perfect crystal the guest is taken as an added atom, and has the lowest of 1 form that r²SCAN relaxed, in holes that a learned potential proposed. That cell is fixed, and has 144 sites and 66 k-points. Any of the host's formula units that are gained or lost count at the bulk's energy. The clean boundary has the same cutoffs and k-points.", "method_of_the_resistance": "Landauer transmission at zero bias between two semi-infinite perfect crystals, from plane-wave PAW DFT in our DFT code, in r²SCAN, PBEsol and LAK (the meta-GGA of Lebeda, Aschebrock and Kümmel), all on one structure. The junction's potential comes from a slab of 346 atoms, with about 15 Å or more of each crystal, k-points that span 38 Å or more, a Gaussian smearing of 0.1 eV and no search for lower electronic states. Each crystal's potential comes from a bulk run of its own. The plane waves fade out smoothly around 540 eV in r²SCAN, 510 eV in PBEsol and 570 eV in LAK. The conductance per area, G, is averaged over the electrons' energies at 300 K, with the atoms at rest, and is summed over 42 inequivalent k-points in r²SCAN, on a fixed mesh of 10×8. With G₁ and G₂ the perfect crystals' ballistic conductances, the specific resistance is 1/G − (1/G₁ + 1/G₂)/2, a formula that takes the arriving electrons' directions to be randomised. 1 fΩ m² is 10⁻¹⁵ Ω m². The junction is one boundary of the periodic cell, cut midway to the next on each side, and not relaxed again. The program's second, refined self-consistent run was left out.", "structure_found_by": "The clean boundary is the lowest that r²SCAN relaxed after a search on learned potentials. Each of its repeats was given 4 guests. 4 independent searches, and one more from their best, made 10,137 trials on the learned NEP89 and PET-MAD-XS, many with annealing, that varied the guests' places and the host's atoms. The learned PET-MAD ranked the best, and another learned potential annealed the lowest again. r²SCAN relaxed 21 candidates, and this is the lowest that ended soundly, as the relaxation's mesh ranked them. No larger repeat was tried, and the search kept the boundary to a layer about 10 Å thick. The host could rebuild, so the added resistance includes any change of the host's own form, and the segregation energy any gain that the clean boundary's search had missed.", "tests": "For three lone O and C atoms at such boundaries in Ru and Cu, finer meshes at the boundary changed the segregation energy by at most 0.025 eV (2.5%). A finer sum over k-points, with 15 Å of each crystal in place of 11, changed the added resistance by at most 3% of itself. Thicker grains weren't tested with a guest. Without one, grains about 1.7 times as thick changed the resistance by 7% in MoSi2, by 4% in Cu and by under 2% in seven other conductors. On 15 ordered grain boundaries in 11 conductors, 25 Å of each crystal in the slab changed the resistance by at most 0.5%. As a second code, SIESTA with TBtrans repeated 21 of our smaller general boundaries and faults in PBEsol, on the same structures and by the same formula. Of those, 9 had guests, and all were drawn at random. Our DFT code's whole resistance differed from SIESTA's by a median 0.9%, and by at most 19%.", "lab_check": "We found no usable measurement of what a known amount of an impurity adds to a boundary's resistance. On elemental metals' clean boundaries this method missed its lab check, as in earlier studies, since real polycrystals resisted up to several times as much. These energies haven't been compared with measurements.", "geometry": {"chosen": "At random, from the boundaries with unlike planes on the two sides that fit a small periodic cell, are turned by over 15° and lie over 10° from a symmetric one. It stands for a general boundary, but isn't a draw from a real film's.", "lower grain": {"plane": "(-5 -3 4)", "along_x": "[1 -3 -1]"}, "upper grain": {"plane": "(-3 2 1)", "along_x": "[-1 -1 -1]"}, "disorientation_deg": 31, "that_smallest_equivalent_rotation's_axis_from_the_boundary's_normal_deg": 90, "largest_strain_of_either_grain_in_the_plane_percent": 0.4, "r²SCAN_lattice_constants_A": [6.001, 6.001, 4.8]}, "doubts": ["Some of these results are doubtful; see the notes after them."], "guests_per_nm2": 3.63, "segregation_energy_eV": {"r²SCAN": -2.02, "PBEsol": -1.72, "RPBE": -1.78}, "resistance": {"r²SCAN": {"specific_resistance_fOhm_m2": 1.63, "conductance_per_fOhm_m2": 0.3723, "perfect_crystal's_ballistic_conductance_per_fOhm_m2": {"lower grain": 0.962, "upper grain": 0.933}, "percent_of_channels_reflected": {"lower grain": 61.3, "upper grain": 60.1}, "percent_that_must_reflect_for_want_of_a_channel_at_the_same_wavevector_of_this_cell": {"lower grain": 7.0, "upper grain": 4.0}, "change_in_the_resistance_on_every_other_k_point_percent": -0.6}, "PBEsol": {"specific_resistance_fOhm_m2": 1.52, "conductance_per_fOhm_m2": 0.3936, "perfect_crystal's_ballistic_conductance_per_fOhm_m2": {"lower grain": 0.995, "upper grain": 0.964}, "percent_of_channels_reflected": {"lower grain": 60.4, "upper grain": 59.2}, "percent_that_must_reflect_for_want_of_a_channel_at_the_same_wavevector_of_this_cell": {"lower grain": 6.0, "upper grain": 3.0}, "change_in_the_resistance_on_every_other_k_point_percent": 0.2}, "LAK": {"specific_resistance_fOhm_m2": 1.7, "conductance_per_fOhm_m2": 0.3603, "perfect_crystal's_ballistic_conductance_per_fOhm_m2": {"lower grain": 0.944, "upper grain": 0.915}, "percent_of_channels_reflected": {"lower grain": 61.8, "upper grain": 60.6}, "percent_that_must_reflect_for_want_of_a_channel_at_the_same_wavevector_of_this_cell": {"lower grain": 7.0, "upper grain": 4.0}, "change_in_the_resistance_on_every_other_k_point_percent": -0.6}}, "its_range_across_methods_as_percent_of_their_mean": 11.1, "resistivity_that_one_such_boundary_across_a_line_every_10_nm_would_add_uOhm_cm": {"r²SCAN": 16.3, "PBEsol": 15.2, "LAK": 17.0}, "the_clean_boundary": {"r²SCAN_energy_J_m2": 0.49, "specific_resistance_fOhm_m2": {"r²SCAN": 0.999, "PBEsol": 0.932, "LAK": 1.03}}, "added_resistance": {"fOhm_m2": {"r²SCAN": 0.631, "PBEsol": 0.588, "LAK": 0.665}, "as_percent_of_the_clean": {"r²SCAN": 63.2, "PBEsol": 63.1, "LAK": 64.3}, "agreement": "Every method has the resistance rise.", "fOhm_m2_on_every_other_k_point": {"r²SCAN": 0.616, "PBEsol": 0.574, "LAK": 0.651}}, "the_boundary": {"about": "In r²SCAN, against the perfect crystal with as many atoms. An atom is disturbed if its dozen or so nearest neighbours lie, as a root mean square, over 0.24 Å from their places on either side, where one of the wrong element counts as missing. Those counts, the distances and the holes are of the host's atoms alone. A guest's neighbours reach to 1.25 times its shortest bond to another element, allowing for the atoms' sizes.", "guests": [{"height_over_the_boundary's_plane_A": 0.7, "neighbours_A": [["Al", 2.22], ["Cu", 2.73]], "Voronoi_volume_A3": 23.1}, {"height_over_the_boundary's_plane_A": 0.6, "neighbours_A": [["Al", 2.31], ["Al", 2.37]], "Voronoi_volume_A3": 23.2}, {"height_over_the_boundary's_plane_A": -0.3, "neighbours_A": [["Al", 2.29], ["Al", 2.39]], "Voronoi_volume_A3": 24.3}, {"height_over_the_boundary's_plane_A": -1.5, "neighbours_A": [["Al", 2.28], ["Al", 2.35], ["Al", 2.61]], "Voronoi_volume_A3": 19.5}], "the_guest_in_the_bulk": {"sort": "an added atom", "neighbours_A": [["Al", 2.36], ["Al", 2.36], ["Al", 2.36], ["Al", 2.36]], "Voronoi_volume_A3": 16.3}, "host's_atoms_gained_by_each_repeat": -3, "with_the_guests": {"repeat's_area_A2": 110.3, "excess_volume_A3_per_A2": 1.09, "disturbed_atoms_per_nm2": 48.1, "thickness_of_their_layer_A": 9.2, "change_in_pairs_within_2.96_A_per_nm2": {"Al–Al": 19.9, "Al–Cu": -9.1, "Cu–Cu": 0.9}, "shortest_distances_A": {"Al–Al": {"here": 2.56, "in_the_bulk": 2.7}, "Al–Cu": {"here": 2.41, "in_the_bulk": 2.56}, "Cu–Cu": {"here": 2.39, "in_the_bulk": 2.4}}, "roomiest_hole's_distance_to_its_atoms_A": {"here": 3.39, "in_the_bulk": 1.85}}, "clean": {"repeat's_area_A2": 110.3, "excess_volume_A3_per_A2": 0.05, "disturbed_atoms_per_nm2": 42.6, "thickness_of_their_layer_A": 7.5, "change_in_pairs_within_2.96_A_per_nm2": {"Al–Al": 19.9, "Al–Cu": -2.7, "Cu–Cu": -0.9}, "shortest_distances_A": {"Al–Al": {"here": 2.62, "in_the_bulk": 2.7}, "Al–Cu": {"here": 2.34, "in_the_bulk": 2.56}, "Cu–Cu": {"here": 2.35, "in_the_bulk": 2.4}}, "roomiest_hole's_distance_to_its_atoms_A": {"here": 2.13, "in_the_bulk": 1.85}}}, "structure": {"repeat_in_the_plane_A": [[9.7691, 0.0, 0.0], [3.799, 11.289, 0.0]], "lower_crystal": {"fills_the_heights_below_A": 0.0, "vectors_A": [[-9.7691, 0.0, 0.0], [-3.799, -11.289, 0.0], [3.1029, 3.6834, 0.7826]], "atoms_A": [["Cu", 10.455, 4.427, 2.738], ["Cu", 9.874, 6.146, 4.306], ["Al", 7.407, 4.382, -0.218], ["Al", 11.671, 6.669, 2.565], ["Al", 10.498, 5.018, 0.249], ["Al", 8.58, 6.032, 2.099]]}, "atoms_between_A": [["Al", 6.172, 6.904, 0.231], ["Al", 10.491, 5.015, 0.235], ["Cu", 11.718, 10.315, 0.382], ["Cu", 4.945, 4.658, 0.403], ["Al", 6.186, 9.952, 0.524], ["Al", 10.498, 8.094, 0.544], ["Al", 9.248, 10.61, 1.009], ["Al", 3.826, 8.712, 1.025], ["Cu", 1.248, 2.695, 1.176], ["Cu", 8.052, 8.361, 1.18], ["Al", 5.46, 2.345, 1.332], ["Al", 9.799, 0.462, 1.339], ["Al", 8.536, 2.984, 1.757], ["Al", 3.116, 1.098, 1.848], ["Cu", 4.363, 6.406, 1.949], ["Cu", 7.339, 0.755, 1.962], ["Al", 8.561, 6.042, 2.071], ["Al", 3.135, 4.152, 2.104], ["Al", 11.668, 6.672, 2.519], ["Al", 6.226, 4.784, 2.596], ["Cu", 10.419, 4.441, 2.689], ["Cu", 7.445, 10.081, 2.76], ["Al", 11.676, 9.733, 2.871], ["Al", 6.242, 7.841, 2.91], ["Al", 5.008, 10.387, 3.358], ["Al", 9.326, 8.488, 3.386], ["Cu", 3.793, 8.139, 3.513], ["Cu", 6.739, 2.472, 3.567], ["Al", 1.211, 2.146, 3.674], ["Al", 5.541, 0.227, 3.712], ["Al", 4.255, 2.753, 4.076], ["Al", 8.659, 0.857, 4.122], ["Cu", 9.863, 6.171, 4.26], ["Cu", 3.079, 0.533, 4.379], ["Al", 8.643, 3.954, 4.423], ["Al", 4.346, 5.871, 4.437], ["Al", 1.982, 4.584, 4.823], ["Al", 7.398, 6.449, 4.911], ["Cu", 12.982, 9.865, 5.075], ["Cu", 6.158, 4.261, 5.094], ["Al", 11.632, 7.738, 5.099], ["Al", 7.465, 9.473, 5.233], ["Al", 10.46, 10.168, 5.751], ["Al", 5.092, 8.272, 5.756], ["Cu", 9.266, 7.899, 5.894], ["Cu", 2.378, 2.364, 5.915], ["Al", 7.081, 2.114, 6.02], ["Al", 1.207, 0.063, 6.109], ["Al", 9.718, 2.501, 6.471], ["Al", 4.168, 3.932, 6.509], ["Cu", 8.528, 0.29, 6.659], ["Al", 10.082, 5.58, 6.7], ["Al", 3.78, 0.395, 6.743], ["Cu", 5.504, 5.952, 6.816], ["Al", 3.044, 6.555, 7.068], ["Al", 7.569, 4.561, 7.165], ["Al", 7.359, 7.551, 7.438], ["Cl", 5.33, 1.849, 7.56], ["Al", 3.354, 9.438, 7.575], ["Cu", 8.751, 9.671, 7.652], ["Al", 10.598, 8.006, 8.042], ["Al", 2.036, 3.642, 8.09], ["Al", 6.274, 10.006, 8.36], ["Cu", 5.012, 7.814, 8.373], ["Al", 10.983, 10.742, 8.541], ["Cl", 10.029, 2.401, 8.841], ["Al", 4.137, 5.496, 9.122], ["Al", 8.956, 5.827, 9.124], ["Cu", 11.389, 5.817, 9.175], ["Cu", 6.538, 5.871, 9.26], ["Cl", 3.304, 2.436, 9.687], ["Cu", 2.878, 7.918, 9.754], ["Cl", 7.108, 2.458, 9.85], ["Cu", 7.795, 7.994, 9.872], ["Al", 8.961, 10.128, 10.201], ["Al", 4.122, 10.103, 10.25], ["Al", 10.242, 7.67, 10.835], ["Cu", 11.457, 9.895, 10.845], ["Al", 5.328, 7.632, 10.862], ["Cu", 6.529, 9.907, 10.867], ["Al", 10.263, 4.663, 11.187], ["Al", 5.407, 4.727, 11.283], ["Al", 2.867, 5.916, 11.522], ["Al", 7.774, 5.956, 11.538], ["Cu", 6.392, 0.513, 11.633], ["Cu", 1.519, 0.507, 11.731], ["Al", 2.752, 2.702, 11.917], ["Al", 7.675, 2.695, 11.983], ["Al", 3.987, 0.247, 12.327], ["Al", 8.871, 0.25, 12.345], ["Cu", 10.121, 2.491, 12.48], ["Al", 2.882, 8.471, 12.521], ["Al", 7.775, 8.517, 12.55], ["Cu", 5.211, 2.473, 12.582], ["Al", 10.158, 9.698, 13.044], ["Al", 5.25, 9.685, 13.069], ["Cu", 8.893, 4.433, 13.247], ["Cu", 3.97, 4.406, 13.264], ["Al", 10.152, 6.672, 13.309], ["Al", 5.244, 6.666, 13.343], ["Al", 6.442, 4.18, 13.987], ["Cu", 7.715, 6.393, 14.01], ["Al", 1.54, 4.165, 14.026], ["Cu", 2.817, 6.378, 14.026], ["Al", 6.504, 1.064, 14.15], ["Al", 1.575, 1.069, 14.194], ["Al", 8.872, 2.297, 14.697], ["Al", 3.944, 2.299, 14.724], ["Cu", 6.501, 8.312, 14.785], ["Cu", 11.397, 8.31, 14.796], ["Al", 7.759, 10.556, 14.853], ["Al", 12.648, 10.554, 14.855], ["Al", 8.945, 8.06, 15.461], ["Al", 4.061, 8.04, 15.493], ["Cu", 10.211, 10.259, 15.538], ["Cu", 5.313, 10.245, 15.573], ["Al", 8.971, 4.954, 15.736], ["Al", 4.096, 4.949, 15.75]], "upper_crystal": {"fills_the_heights_above_A": 15.981, "vectors_A": [[-4.8846, 0.0, 0.0], [1.0856, -11.289, 0.0], [-2.3837, 3.8727, 1.57]], "atoms_A": [["Cu", 6.517, 8.306, 14.805], ["Cu", 5.327, 10.245, 15.588], ["Al", 4.094, 4.952, 15.732], ["Al", 5.249, 9.725, 13.091], ["Al", 5.268, 6.659, 13.307], ["Al", 4.076, 8.018, 15.516]]}}, "notes_on_the_results": {"doubts": ["The host has changed its form, which the added resistance includes. With the guests taken out again, r²SCAN relaxes it to 3.30 eV a repeat above the clean form, where it has 1.45 fΩ m² against the clean form's 0.999."]}, "run_times": ["search for the boundary's low forms, on the learned potentials NEP89, PET-MAD-XS and PET-MAD, 5 runs: 5,633 to 5,687 s each on 32 vCPUs (AMD EPYC, Intel Xeon).", "anneals by molecular dynamics, and relaxations with a learned potential, and not DFT, 2 runs (236 to 242 atoms): 705 to 745 s each on one shared H100.", "r²SCAN relaxation of a form of the boundary, in our DFT code, 21 runs (236 to 242 atoms): 175 to 2,026 s each on 16 vCPUs (AMD EPYC, AMD EPYC 9755, Intel Xeon, Intel Xeon 6975P-C, Intel Xeon Platinum 8488C).", "r²SCAN single points of the grains' perfect crystals, in our DFT code (6 atoms): 6 s on one H200.", "r²SCAN relaxation of the clean boundary, in our DFT code (234 atoms): 15 s on one H200.", "relaxations of the guest in the perfect crystal's holes, on the learned potential PET-MAD (145 atoms): 220 s on 32 vCPUs (AMD EPYC).", "r²SCAN relaxation of the guest in the perfect crystal, in our DFT code (145 atoms): 10 s on one H100.", "r²SCAN single point of the perfect supercell, in our DFT code, 2 runs (144 atoms): 9 to 60 s each on one H200.", "r²SCAN single point of the guest in the perfect crystal, in our DFT code (145 atoms): 58 s on one H100.", "PBEsol relaxation of the bulk, in our DFT code (6 atoms): 36 s on 16 vCPUs (AMD EPYC).", "PBEsol single point of the guest in the perfect crystal, in our DFT code (145 atoms): 33 s on one H100.", "PBEsol single point of the perfect supercell, in our DFT code (144 atoms): 23 s on one H200.", "RPBE relaxation of the bulk, in our DFT code (6 atoms): 35 s on 16 vCPUs (AMD EPYC).", "RPBE single point of the guest in the perfect crystal, in our DFT code (145 atoms): 36 s on one H100.", "RPBE single point of the perfect supercell, in our DFT code (144 atoms): 26 s on one H200.", "r²SCAN single point of the bicrystal with its guests, in our DFT code (236 atoms): 49 s on one H100.", "r²SCAN single points of the grains' perfect crystals, in our DFT code (6 atoms): 16 s on one H100.", "PBEsol single point of the bicrystal with its guests, in our DFT code (236 atoms): 27 s on one H100.", "PBEsol single points of the grains' perfect crystals, in our DFT code (6 atoms): 13 s on one H100.", "RPBE single point of the bicrystal with its guests, in our DFT code (236 atoms): 36 s on one H100.", "RPBE single points of the grains' perfect crystals, in our DFT code (6 atoms): 15 s on one H100.", "r²SCAN single point of the bicrystal, in our DFT code (234 atoms): 45 s on one H100.", "PBEsol single point of the bicrystal, in our DFT code (234 atoms): 30 s on one H100.", "RPBE single point of the bicrystal, in our DFT code (234 atoms): 33 s on one H100.", "r²SCAN transmission in our DFT code, 3 runs (342 to 346 atoms): 146 to 157 s each on one H100.", "PBEsol transmission in our DFT code, 2 runs (345 to 346 atoms): 131 to 132 s each on one H100.", "LAK transmission in our DFT code, 2 runs (345 to 346 atoms): 161 to 177 s each on one H100.", "r²SCAN relaxation of the boundary with its guests taken out again, in our DFT code (228 atoms): 14 s on one H100."]}